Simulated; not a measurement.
{"formula": "Mg5ZrAu6", "space_group": "Immm", "property": "optical response and colour of a metal", "method": {"name": "r²SCAN", "program": "dft", "known_error": "In our tests on 21 metals, its reflectance near 633 nm missed the measured one by 4 percentage points in the median, but by 19 to 28 in copper, TiN and AuAl₂, and in an earlier test by 38 in VN."}, "notes": ["The spectrum is that of independent particles, without local fields or spin–orbit coupling. The free electrons' damping isn't calculated, but taken as 0.1 eV. The transitions between bands are smeared by 0.1 eV, and their lifetimes, which would smooth peaks and dips, are left out.", "A reflectance is a flat surface's at normal incidence, and the colour is that of its mirror reflection in daylight. They and ε are means over polarisations. The film is free-standing and has that mean ε, and the sunlight is AM1.5G. The sphere is far smaller than the wavelength, and a value for a range is a mean over photon energy.", "r²SCAN puts the filled d bands of Au too high, so any transitions from them begin too low, in a true metal by some tenths of an eV.", "The lowest plasmon is taken as the first energy at which ε₁ rises through zero with an ε₂ under 2, or under 5 if that zero is sharp. The strongest peak of energy loss can lie far higher. Over 8 eV ε₁ often grazes zero, so the plasmon can be many eV wide, and another zero could have counted. Its energy hasn't been tested against measurement."], "values": {"unscreened_plasma_energy_of_free_electrons_eV": 5.18, "least_unscreened_plasma_energy_over_polarisations_eV": 4.23, "polarisation_of_plasmon_and_onset": "along b", "lowest_plasmon_eV": 9.67, "interband_onset_eV": null, "reflectance_percent": {"450 nm": 68, "550 nm": 74, "633 nm": 75, "650 nm": 75}, "permittivity_at_633_nm": {"ε1": -18, "ε2": 18}, "interband_ε2": {"0.5 eV": 120, "0.75 eV": 72, "1 eV": 56, "1.25 eV": 40, "1.5 eV": 27, "2 eV": 16, "3 eV": 7.9, "5 eV": 4.2}, "plasmonic_quality_−ε1/ε2_at_633_nm": 1.0, "colour_CIELAB": {"L*": 89, "a*": -1, "b*": 5, "C*": 5}, "sunlight_absorbed_by_an_opaque_piece_percent": 25, "daylight_through_a_10_nm_film_percent": 25, "width_of_hyperbolic_range_eV": 0.0, "absorption_of_a_small_sphere_in_water_um2_per_um3": {"400 to 700 nm": 17, "700 to 1350 nm": 3.0}, "mean_interband_ε2_from_800_to_2500_nm": 58}, "structure": {"cell": {"a": 4.676, "b": 6.61, "c": 14.038}, "sites": [["Mg", "2a", 0, 0, 0], ["Mg", "4i", 0, 0, 0.3315], ["Mg", "4j", 0.5, 0, 0.1674], ["Zr", "2d", 0.5, 0, 0.5], ["Au", "4h", 0, 0.2483, 0.5], ["Au", "8l", 0, 0.2471, 0.1653]], "relaxed_in": "r²SCAN", "starting_structure": "a calculated one from the Alexandria database"}, "ground_state": {"method": "r²SCAN", "program": "dft", "energy_above_hull_meV_per_atom": 31, "magnetic_order": "none"}, "notes_on_the_results": {"notes": ["The free electrons' plasma energy is 5.18 eV (5.2 along a, 6.0 along b and 4.2 along c). The plasmon is given for light polarised along b, where the crystal conducts best. With the transitions between bands, the lowest plasmon lies at 9.67 eV, where that polarisation's ε₁ rises through zero and ε₂, with the free electrons' part, is 2.0.", "Up to 8 eV, the mean ε₂ of the transitions between bands has a local peak of 4.8 at 5.6 eV. For light polarised along b, the ε₂ of the transitions between bands is already over 1 at 0.3 eV, the lowest energy that is looked at, so no onset is given. A clear window, in which it stays under 1 just above the plasmon, is looked for only where the plasmon lies under 5 eV.", "At 633 nm, by axis, ε is −12 + 22i along a, −18 + 16i along b and −24 + 15i along c. Depending on the polarisation, it reflects 67% along a, 76% along b and 82% along c, a contrast of 14 points by the unrounded values.", "Between 0.5 and 5 eV, a small sphere of it in water absorbs with its most prominent peak at 4.59 eV, where its cross-section for each volume is 109 μm² per μm³ and ε is −2.4 + 3.9i for the polarisation that absorbs most. The sphere's plasmon needs ε₁ near −3.5 and a small ε₂.", "The remaining notes are on the crystal's structure and ground state.", "The crystal's relaxation began in space group C2/m with 12 atoms in the primitive cell, and ended within 0.03 Å of the higher symmetry of space group Immm."]}, "run_times": {"this_property": ["r²SCAN single point with independent-particle optics (12 atoms, 243 k-points, 160 bands, k·p interpolation between the k-points): 2.0 min on 16 vCPUs (Intel Xeon)."]}}